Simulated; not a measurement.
{"formula": "CaLaAuTe3", "space_group": "Cmcm", "property": "relaxed structure and formation energy", "method": {"name": "r²SCAN+rVV10", "program": "dft", "known_error": "On compounds with a large volume per atom in our tests, it missed measured formation enthalpies by 0.06 eV per atom and volumes by 1.7% on average. Its competing phases and elements may have used any of our builds. Put on one zero, their energies agreed within 0.13 meV per atom in nine of ten, but about one magnetic run in fifty ended in another state."}, "notes": ["A learned potential took the relaxation's first steps, and DFT finished it. No distortion of lower symmetry was looked for, except any that an order of spins or orbitals brings, so the crystal may be unstable against one.", "The values with spin–orbit coupling rest on a further run, with no atom moved. All the others leave it out.", "The hull is built from a list of measured and predicted phases of these elements, in the same method. Most of those were relaxed by a learned potential and then loosely by DFT, which in a few left the potential's cell as it was.", "In our tests the cohesive energies of 22 transition metals missed by 0.4 eV per atom on average, and a compound carries its elements' errors in proportion.", "A label such as Te1 counts that element's sites, in the structure's order.", "Our list of phases has no other structure of this formula, so none was compared.", "Without spin–orbit coupling, a narrow gap in r²SCAN+rVV10 of a compound of Sb, Te, Hg or Tl can be too wide as well as too narrow.", "With spin–orbit coupling a gap in r²SCAN+rVV10 is usually too narrow, so it needn't be nearer the real one than the gap without."], "structure": {"cell": {"a": 4.347, "b": 14.545, "c": 11.681}, "sites": [["Ca", "4c", 0, 0.234, 0.25], ["La", "4a", 0, 0, 0], ["Au", "4c", 0, 0.5282, 0.25], ["Te", "4c", 0, 0.9031, 0.25], ["Te", "8f", 0, 0.348, 0.571]], "relaxed_in": "r²SCAN+rVV10", "before_relaxation": {"source": "a calculated one from the Alexandria database", "space_group": "Cmcm", "cell": {"a": 4.38, "b": 14.66, "c": 11.762}, "sites": [["Ca", "4c", 0, 0.2318, 0.25], ["La", "4a", 0, 0, 0], ["Au", "4c", 0, 0.5278, 0.25], ["Te", "4c", 0, 0.9026, 0.25], ["Te", "8f", 0, 0.3484, 0.57]]}}, "values": {"formation_energy_eV_per_atom": -1.377, "energy_above_hull_meV_per_atom": 86, "cohesive_energy_eV_per_atom": 4.34, "band_gap_eV": 1.02, "gap_is_direct": false, "least_direct_gap_eV": 1.14, "density_g_per_cm3": 6.82, "volume_Å3_per_atom": 30.77, "magnetic_order": "none", "formation_energy_with_spin_orbit_eV_per_atom": -1.369, "band_gap_with_spin_orbit_eV": 0.86, "least_direct_gap_with_spin_orbit_eV": 1.01, "dimensions_of_bonding": 3, "is_polar": false, "nearest_neighbours_Å": {"Au–Te": 2.76, "La–Te": 3.21, "Ca–Te": 3.24}, "neighbours": {"Ca": "6 Te (4 at 3.24 and 2 at 3.28 Å) [CaTe₆ trigonal prism]", "La": "6 Te (4 at 3.21 and 2 at 3.24 Å) and 4 Au at 3.66 Å [LaTe₆ octahedron, angles 85 to 95°]", "Au": "4 Te (2 at 2.76 and 2 at 2.83 Å) and 4 La at 3.66 Å [AuTe₄ tetrahedron, angles 99 to 115°]", "Te1": "2 Au at 2.83 Å (100° apart), 2 La at 3.24 Å and 2 Ca at 3.28 Å", "Te2": "1 Au at 2.76 Å, 2 La at 3.21 Å and 2 Ca at 3.24 Å"}, "shortest_distances_of_other_pairs_Å": {"Ca–Au": 3.7}, "lowest_mixture_of_other_formulas": [{"formula": "LaTe2", "space_group": "P4bm", "share_of_atoms": 0.5, "formation_energy_eV_per_atom": -1.642, "structure_is_from": "the Materials Project"}, {"formula": "CaTe", "space_group": "Fm-3m", "share_of_atoms": 0.333, "formation_energy_eV_per_atom": -1.927, "structure_is_from": "the Materials Project"}, {"formula": "Au", "share_of_atoms": 0.167}], "energy_above_that_mixture_meV_per_atom": 86}, "notes_on_the_results": {"notes": ["Through its 6 Te, Ca shares faces with 2 Ca, edges with 2 La and 3 Au, and corners with 8 La and 2 Au. Through its 6 Te, La shares edges with 2 Ca, 2 La and 4 Au, and corners with 8 Ca and 2 La (La–Te–La 128°). Through its 4 Te, Au shares edges with 3 Ca and 4 La, and corners with 2 Ca and 2 Au (Au–Te–Au 100°).", "The formation energy is relative to fcc Ca, double hcp La, fcc Au and trigonal Te.", "No moments survive from a start with parallel spins.", "The band gap is indirect, from Γ to a point near k = (0, 0.67, 0). At their nearest, the two edges' k-points lie 0.29 Å⁻¹ apart. The least direct gap lies at a point near k = (0, 0.67, 0). Here k is in the reciprocal axes of the conventional cell."]}, "run_times": {"relaxation_and_ground_state": ["The learned potential PET-MAD, first guess at the structure, which DFT may not use (12 atoms): 11 s on 4 vCPUs (AMD EPYC).", "r²SCAN+rVV10 single point, 3 runs (12 atoms): from 13 s (24 k-points) to 27 s (24 k-points, spin-polarised) on 4 vCPUs (AMD EPYC), summing to 65 s.", "r²SCAN+rVV10 relaxation (12 atoms, 24 k-points, 6 steps): 34 s on 4 vCPUs (AMD EPYC).", "r²SCAN+rVV10 single point with band energies (12 atoms, 24 k-points, bands at 57 k-points): 22 s on 16 vCPUs (AMD EPYC).", "r²SCAN+rVV10 single point with band energies (12 atoms, 24 k-points, bands at 13 k-points): 20 s on 4 vCPUs (AMD EPYC).", "r²SCAN+rVV10+SOC single point with band energies, 2 runs (12 atoms, 24 k-points): 17 s (bands at 10 k-points) and 23 s (with a search for the band edges over many further k-points) on 16 vCPUs (AMD EPYC).", "Together these used 25 vCPU-minutes."]}}